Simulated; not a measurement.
{"material": "Pnnm PtGe₂(010) on P6/mmm ZrB₂(10-11)", "family": "joints between two conductors", "design": {"substrate": "ZrB2", "film": "PtGe2", "fit": 1}, "method": "One abrupt interface between two stoichiometric slabs in vacuum, at 0 K, with the film strained to the substrate. Indices are on the axes of each space group's standard setting. Each crystal was relaxed beforehand in r²SCAN+rVV10 in VASP. The learned potential PET-MAD ranked its faces and endings, and with D3 chose the arrangement, and but for magnetic metals and some other magnets set the film's thinning and inner displacements and each slab's far face, which DFT holds as they are. r²SCAN+rVV10 in our DFT code (PAW, 480 eV, dipole correction) relaxed up to 6 Å on each side of the interface, and the same atoms of each slab alone, for up to three pairs of endings. The values are those of the pair with the highest work of separation less the cost of its two cuts, which is the potential's less what the bare slabs gain in DFT.", "check_against_measurements": {"summary": "The works were compared with published values for 30 pairs. The 6 pairs of solid elements, whose values rest on estimated surface energies, were 0.27 J/m² off (root mean square), but the 24 of a metal on a carbide, nitride or boride, mostly measured as liquid drops and then raised by 28% (the median by which the solid metals' calculated surface energies exceed their liquids' measured surface tensions), were 1.3 J/m² too high on average, and their differences hardly beat predicting none (1.15 against 1.26 J/m²). The work functions of 41 faces, nearly all of elements, were 0.31 eV off, and 0.11 eV too low on average. Works between other compounds, and the distance, are unchecked. About a fifth of the library was added after this comparison: most of its magnets, ordered alloys and semimetals, every crystal of over 24 atoms, and those with Pr, Nd or a noble gas.", "properties": {"work of separation": {"bar": "missed, with an error in a change of 1.18 J/m², against a bar of 0.45 and 1.44 for predicting no change", "least_change_taken_as_resolved": "1.45 J/m²"}, "contact potential": {"bar": "missed, with an error in a change of 0.41 eV, against a bar of 0.30 and 0.82 for predicting no change", "least_change_taken_as_resolved": "0.45 eV"}}}, "warnings": ["Nothing tests how far the two crystals would react in time, or whether this interface could be grown. Other faces, endings or oxygen contents can give very different values."], "caution": "Some of these results are doubtful; see the notes after them.", "substrate": {"formula": "ZrB2", "space_group": "P6/mmm", "lattice_lengths_A": [3.165, 3.165, 3.547], "face": "(10-11)", "cells_in_the_ending": 1, "outer_planes_before_relaxing": "B, Zr at 0.4 Å, B at 0.7 Å, B at 2.2 Å", "on_the_relaxed_bare_face": "each element's outermost atom lies at a depth of 0.0 Å for B and 0.2 Å for Zr", "bare_work_function_eV": 4.16}, "film": {"formula": "PtGe2", "space_group": "Pnnm", "lattice_lengths_A": [5.759, 6.216, 2.939], "face": "(010)", "cells_in_the_ending": 1, "outer_planes_before_relaxing": "Ge, Pt at 0.8 Å, Ge at 1.6 Å", "on_the_relaxed_bare_face": "each element's outermost atom lies at a depth of 0.0 Å for Ge and 0.9 Å for Pt", "note": "The lattice lengths are the unstrained crystal's, and the bare levels the strained film's.", "bare_work_function_eV": 4.6}, "fit": "4 cells of PtGe₂(010) on 5 of ZrB₂(10-11), with [10-1] along [1-10-1], in 70.9 Å² and 138 atoms; the film is strained by +4.8% and −0.1% in the plane and −1.7% along its normal", "values": {"work_of_separation_J_per_m2": 2.33, "shortest_distance_across_A": 2.12, "contact_potential_eV": 0.43}, "standard_errors": {}, "definitions": {"work_of_separation_J_per_m2": "The energy to part the interface into two relaxed slabs, with the film still strained.", "shortest_distance_across_A": "The shortest distance between an atom of the substrate and one of the film.", "contact_potential_eV": "The film's work function less the substrate's, on the bare faces that join."}, "search": ["the learned potential PET-MAD, with D3's dispersion, relaxed 32 placings, and has a work of separation of 2.67 J/m² for this one", "ZrB₂ ends, before relaxing and in one cell of its face, in B, Zr at 0.4 Å, B at 0.7 Å, B at 2.2 Å", "PtGe₂ ends, before relaxing and in one cell of its face, in Ge, Pt at 0.8 Å, Ge at 1.6 Å"], "other_endings": [], "bonding": "shortest distance across 2.12 Å (Ge–B, the film's atom first); contacts within 1.17 times their covalent radii and 0.7 Å of both atoms' shortest: Ge–B 5.6 per nm² at 2.12–2.35 Å, Pt–B 4.2 per nm² at 2.22–2.39 Å, Ge–Zr 8.5 per nm² at 2.73–3.44 Å, Pt–Zr 4.2 per nm² at 2.98–3.03 Å", "structure": {"cell_A": [[-4.747, -4.483, 0.0], [6.329, -8.965, 0.0], [0.0, 0.0, 38.4]], "symbols": "B Zr B B Zr B B Zr B B Zr B B Zr B B Zr B B Zr B B Zr B B Zr B B Zr B B Zr B B Zr B B Zr B B Zr B B Zr B B Zr B B Zr B B Zr B B Zr B B Zr B B Zr B B Zr B B Zr B B Zr B B Zr B B Zr B B Zr B B Zr B B Zr B B Zr B Ge Pt Ge Ge Pt Ge Ge Pt Ge Ge Pt Ge Ge Pt Ge Ge Pt Ge Ge Pt Ge Ge Pt Ge Ge Pt Ge Ge Pt Ge Ge Pt Ge Ge Pt Ge Ge Pt Ge Ge Pt Ge Ge Pt Ge Ge Pt Ge", "substrate_atoms": 90, "positions_from_the_learned_potential_A": [[0.0, -6.5, 7.5], [1.58, -8.39, 7.75], [1.58, -5.88, 7.98], [1.58, -4.74, 9.53], [-0.0, -6.7, 9.92], [1.58, -8.66, 10.23], [1.58, -7.54, 11.7], [1.58, -5.02, 12.06], [0.0, -6.99, 12.41], [-0.0, -5.87, 13.86], [1.59, -7.84, 14.22], [1.59, -5.32, 14.57], [0.0, -8.68, 16.04], [0.0, -6.16, 16.34], [1.58, -8.13, 16.75], [1.57, -7.0, 18.18], [0.01, -8.91, 18.58], [0.01, -6.42, 18.78], [-1.58, -2.01, 7.5], [0.0, -3.91, 7.75], [0.0, -1.4, 7.98], [0.0, -0.26, 9.53], [-1.58, -2.22, 9.92], [-0.0, -4.18, 10.23], [0.0, -3.06, 11.7], [0.0, -0.53, 12.06], [-1.58, -2.51, 12.41], [4.75, -10.35, 13.86], [-0.0, -3.36, 14.21], [-0.0, -0.84, 14.58], [-1.59, -4.2, 16.03], [-1.58, -1.69, 16.37], [-0.0, -3.64, 16.72], [0.01, -2.51, 18.14], [-1.6, -4.44, 18.52], [-1.55, -1.97, 18.82], [3.17, -6.5, 7.5], [4.75, -8.39, 7.75], [0.0, -10.37, 7.98], [0.0, -9.22, 9.53], [3.16, -6.7, 9.92], [4.75, -8.66, 10.23], [4.75, -7.54, 11.7], [0.0, -9.5, 12.06], [3.16, -6.99, 12.41], [3.16, -5.87, 13.86], [4.75, -7.84, 14.22], [0.0, -9.8, 14.58], [3.16, -8.69, 16.05], [3.17, -6.17, 16.36], [4.75, -8.14, 16.76], [4.75, -6.97, 18.14], [3.18, -8.94, 18.58], [3.13, -6.43, 18.78], [-3.16, -6.5, 7.5], [-1.58, -8.39, 7.75], [-1.58, -5.88, 7.98], [-1.58, -4.74, 9.53], [-3.16, -6.7, 9.92], [-1.58, -8.66, 10.23], [-1.58, -7.54, 11.7], [-1.58, -5.02, 12.06], [1.58, -2.51, 12.41], [-3.16, -5.87, 13.86], [-1.58, -7.84, 14.21], [-1.59, -5.32, 14.58], [1.59, -4.2, 16.01], [-3.17, -6.17, 16.37], [-1.57, -8.11, 16.73], [-1.57, -6.96, 18.2], [1.59, -4.42, 18.49], [-3.16, -6.51, 18.87], [1.58, -10.98, 7.5], [-3.16, -3.91, 7.75], [3.17, -10.37, 7.98], [3.17, -9.22, 9.53], [1.58, -11.18, 9.92], [-3.16, -4.18, 10.23], [-3.16, -3.06, 11.7], [3.16, -9.5, 12.06], [1.58, -11.47, 12.41], [1.58, -10.35, 13.86], [-3.17, -3.36, 14.22], [3.16, -9.8, 14.59], [1.58, -13.17, 16.04], [1.58, -10.65, 16.38], [-3.18, -3.65, 16.75], [3.16, -11.48, 18.18], [-0.01, -0.02, 18.59], [1.6, -10.87, 18.86], [2.24, -8.64, 30.9], [4.31, -7.47, 30.25], [-1.13, -9.58, 29.6], [4.04, -8.4, 27.98], [-0.81, -8.55, 27.3], [-0.1, -10.91, 26.52], [2.22, -8.73, 24.99], [4.3, -7.52, 24.22], [-1.1, -9.51, 23.6], [3.75, -8.89, 22.05], [-0.83, -8.4, 21.39], [4.73, -7.22, 20.35], [5.0, -9.76, 30.9], [-4.0, -4.1, 30.25], [1.63, -10.7, 29.6], [-4.27, -5.04, 27.98], [1.96, -9.67, 27.3], [2.67, -12.03, 26.52], [5.11, -9.83, 25.0], [-3.93, -3.99, 24.18], [1.56, -10.64, 23.43], [-4.17, -5.08, 21.94], [1.57, -9.87, 20.97], [2.95, -11.98, 20.51], [-3.3, -6.4, 30.9], [-1.23, -5.23, 30.25], [-1.93, -2.86, 29.6], [-1.5, -6.16, 27.98], [-1.6, -1.82, 27.3], [-0.89, -4.18, 26.52], [-3.27, -6.43, 25.0], [-1.2, -5.13, 24.27], [-1.79, -2.75, 23.41], [-1.53, -6.14, 22.08], [-1.34, -1.83, 21.03], [0.06, -5.05, 20.63], [-0.53, -7.52, 30.9], [1.54, -6.35, 30.25], [0.84, -3.98, 29.6], [1.27, -7.28, 27.98], [1.17, -2.94, 27.3], [1.88, -5.3, 26.52], [-0.49, -7.52, 25.04], [1.58, -6.31, 24.27], [0.9, -3.86, 23.42], [1.3, -7.45, 22.06], [1.31, -2.84, 21.05], [2.55, -5.8, 20.73]], "relaxed_positions_A": [[0.0, -6.5, 7.5], [1.58, -8.39, 7.75], [1.58, -5.88, 7.98], [1.58, -4.74, 9.53], [-0.0, -6.7, 9.92], [1.58, -8.66, 10.23], [1.58, -7.54, 11.7], [1.58, -5.02, 12.06], [0.0, -6.99, 12.41], [0.0, -5.87, 13.86], [1.59, -7.84, 14.22], [1.59, -5.3, 14.57], [0.0, -8.67, 16.05], [0.0, -6.13, 16.36], [1.58, -8.1, 16.76], [1.56, -6.98, 18.17], [0.0, -8.88, 18.61], [0.01, -6.39, 18.78], [-1.58, -2.01, 7.5], [0.0, -3.91, 7.75], [0.0, -1.4, 7.98], [0.0, -0.26, 9.53], [-1.58, -2.22, 9.92], [-0.0, -4.18, 10.23], [0.0, -3.06, 11.7], [0.0, -0.53, 12.06], [-1.58, -2.51, 12.41], [4.75, -10.35, 13.86], [-0.0, -3.35, 14.21], [-0.0, -0.83, 14.59], [-1.59, -4.19, 16.04], [-1.59, -1.67, 16.39], [-0.01, -3.62, 16.73], [-0.0, -2.5, 18.16], [-1.61, -4.43, 18.56], [-1.57, -1.95, 18.83], [3.17, -6.5, 7.5], [4.75, -8.39, 7.75], [0.0, -10.37, 7.98], [0.0, -9.22, 9.53], [3.16, -6.7, 9.92], [4.75, -8.66, 10.23], [4.75, -7.54, 11.7], [0.0, -9.5, 12.06], [3.16, -6.99, 12.41], [3.16, -5.87, 13.86], [4.75, -7.83, 14.23], [0.0, -9.79, 14.58], [3.16, -8.68, 16.07], [3.17, -6.14, 16.37], [4.75, -8.11, 16.77], [4.75, -6.94, 18.17], [3.17, -8.92, 18.63], [3.13, -6.4, 18.79], [-3.16, -6.5, 7.5], [-1.58, -8.39, 7.75], [-1.58, -5.88, 7.98], [-1.58, -4.74, 9.53], [-3.16, -6.7, 9.92], [-1.58, -8.66, 10.23], [-1.58, -7.54, 11.7], [-1.58, -5.02, 12.06], [1.58, -2.51, 12.41], [-3.16, -5.87, 13.86], [-1.58, -7.83, 14.22], [-1.59, -5.31, 14.58], [1.59, -4.17, 16.02], [-3.17, -6.15, 16.4], [-1.56, -8.08, 16.74], [-1.57, -6.94, 18.2], [1.58, -4.39, 18.47], [-3.17, -6.49, 18.9], [1.58, -10.98, 7.5], [-3.16, -3.91, 7.75], [3.17, -10.37, 7.98], [3.17, -9.22, 9.53], [1.58, -11.18, 9.92], [-3.16, -4.18, 10.23], [-3.16, -3.06, 11.7], [3.16, -9.5, 12.06], [1.58, -11.47, 12.41], [1.58, -10.35, 13.86], [-3.17, -3.35, 14.23], [3.16, -9.79, 14.58], [1.57, -13.16, 16.06], [1.58, -10.62, 16.4], [-3.19, -3.63, 16.76], [3.15, -11.46, 18.19], [-0.02, -0.02, 18.62], [1.6, -10.83, 18.86], [2.26, -8.66, 30.92], [4.34, -7.49, 30.27], [-1.11, -9.6, 29.61], [4.07, -8.42, 27.99], [-0.78, -8.57, 27.31], [-0.07, -10.93, 26.53], [2.24, -8.77, 25.0], [4.33, -7.58, 24.25], [-1.08, -9.61, 23.65], [3.8, -8.88, 22.07], [-0.73, -8.45, 21.52], [4.76, -7.18, 20.38], [5.03, -9.78, 30.92], [-3.97, -4.13, 30.27], [1.66, -10.72, 29.61], [-4.24, -5.06, 27.99], [1.99, -9.69, 27.31], [2.7, -12.05, 26.53], [5.13, -9.88, 25.0], [-3.92, -4.02, 24.2], [1.6, -10.69, 23.44], [-4.16, -5.14, 21.95], [1.67, -9.9, 21.01], [2.98, -12.04, 20.55], [-3.28, -6.42, 30.92], [-1.2, -5.25, 30.27], [-1.9, -2.88, 29.61], [-1.47, -6.18, 27.99], [-1.57, -1.84, 27.31], [-0.86, -4.2, 26.53], [-3.23, -6.47, 25.0], [-1.18, -5.16, 24.29], [-1.77, -2.81, 23.42], [-1.48, -6.18, 22.09], [-1.33, -1.85, 21.03], [0.08, -5.08, 20.64], [-0.51, -7.54, 30.92], [1.57, -6.37, 30.27], [0.87, -4.0, 29.61], [1.3, -7.3, 27.99], [1.2, -2.96, 27.31], [1.91, -5.32, 26.53], [-0.48, -7.55, 25.03], [1.61, -6.36, 24.3], [0.91, -3.92, 23.44], [1.36, -7.4, 22.04], [1.35, -2.91, 21.1], [2.6, -5.72, 20.72]], "largest_force_eV_per_A": 0.043}, "notes_on_the_results": {"warnings": ["The joined cell has rearranged, moving an atom of Ge in PtGe₂ by 1.3 Å, and another search could end elsewhere."]}, "run_times": ["structure search with the learned potential PET-MAD and D3 (138 atoms): 218 s on 16 vCPUs (AMD EPYC).", "r²SCAN+rVV10 relaxation of a slab in our DFT code, 3 runs (48 to 138 atoms): 122 to 326 s each on 16 vCPUs (Intel Xeon).", "r²SCAN+rVV10 single point of a slab in our DFT code, 3 runs (48 to 138 atoms): 79 to 277 s each on 16 vCPUs (Intel Xeon)."]}